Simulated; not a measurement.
{"material": "amorphous SiO₂/largely crystalline HfO₂ with an oxide layer of 50% Al and 50% Mg", "family": "dipole layers between amorphous silica and largely crystalline hafnia", "design": {"dopant": "Al", "codopant": "Mg", "share": 50}, "added_cations_1e14_per_cm2": {"Al": 3.63, "Mg": 3.63}, "method": "Learned potentials made this structure. NEP89 quenched the two films, and PET-MAD relaxed them, and then, with every mass set to 25 u, melted the middle of the stack at 5000 K, held it at 3200 K for 4.5 ps, cooled it to 1400 K in 9 ps and then to 100 K, and relaxed it. r²SCAN at 500 eV (PAW, Γ point, dipole correction) then relaxed it for up to 12 steps, towards 0.12 eV/Å. Atoms tagged 0 stayed where the potentials put them, and those tagged 2 moved as one body. The undoped stacks' and crystalline oxides' values were calculated beforehand in the DFT code, with the same PAW files. A threshold shift is the vacuum step of a blank, which is the same stack with a layer of HfO₂, less this stack's.", "check_against_measurements": "This method missed its check: for six elements, differences between mean shifts were 0.32 V off, where 0.25 was allowed and predicting no change gives 0.44. That supports a large change's direction, and not its size. The other quantities are unchecked. Measured with Al alone, in other stacks: +40 mV for each 10¹⁴/cm² (Suarez-Segovia et al., IEEE Electron Device Letters), and +0.12 V for 0.56 nm of its oxide (Zheng et al., IEEE Transactions on Electron Devices, 2022).", "limits": "There is no silicon channel, gate metal or fixed charge, and the layer was put at the interface by hand. The potentials have no explicit long-range electrostatics. PET-MAD's energies favour large dipoles more than r²SCAN's do, so it probably exaggerates differences between layers. The slab's free faces can set its gap. The melt's height is fixed by an assumed volume for each oxide, which the added thickness mostly repeats.", "note": "This is one small glass. Its step scatters from glass to glass by 0.6 to 1.2 V, depending on the layer, so only the mean of many is a prediction. A state's shares are as the DFT code divides it among the atoms, and another division would give other shares.", "zero_of_the_shifts": "The blank only adds HfO₂ to HfO₂, which should shift nothing, yet its vacuum step lies 0.26 ± 0.05 V from that of the stack with no layer, for an unknown cause. So the zero of these shifts is unsure by about that much, and those from the blank were mostly more negative than the measured ones.", "threshold_shift_of_all_cells_V": {"mean": -0.264, "standard_error": 0.083, "cells": 128, "mean_from_the_stack_with_no_layer": 0.0}, "r2SCAN": {"vacuum_step_hafnia_less_silica_eV": -0.905, "slab_gap_eV": 4.199, "highest_filled_state_shares": {"O": 0.95, "Si": 0.0, "Hf": 0.04, "Mg": 0.0, "Al": 0.01}, "lowest_empty_state_shares": {"O": 0.43, "Si": 0.0, "Hf": 0.55, "Mg": 0.01, "Al": 0.01}, "threshold_shift_V": -0.385, "largest_force_left_eV_per_angstrom": 0.061, "dopants": {"Al": {"effective_coordination_number": 3.88, "oxygen_bond_angstrom": 1.774, "share_of_its_oxygens_on_Si": 0.38, "share_of_its_oxygens_on_Hf": 0.75}, "Mg": {"effective_coordination_number": 4.05, "oxygen_bond_angstrom": 2.012, "share_of_its_oxygens_on_Si": 0.47, "share_of_its_oxygens_on_Hf": 0.8}}, "Si_O_Si_bridges": 40, "oxygens_on_one_Si": 16, "O_O_bonds": 0}, "structure_from_the_learned_potentials": {"cell_angstrom": [10.5, 10.5, 28.0], "elements": "O O O Si O Si Si Si Si O O O Si O O Si O O Si O Si O O Si O Si O Si O Si O O O O O Si O O Si O Si O O O O O O Si O O O O O O O Si O Si Si Si Si O Si O O O O O Si O O O O Hf O Hf Hf O O O O O O O O O Hf Hf O O O Hf O Hf O O O O Hf O Hf O O O Hf O Hf Hf O O O O Hf Hf Hf O Hf Hf O Hf O O O Hf Hf Hf O O O Hf O Hf O O O O O O O O Hf O O O Mg O Al O O O O Mg O O Mg O Al Al Mg O Al O", "tags": "101001111001011111000011000010001111110101010010000100011110101101010100221221221222211121211122222122112111212212211112111122121221112121111222111111111111111111", "positions_angstrom": [[2.773, 5.541, 10.126], [8.64, 5.703, 7.414], [2.116, 9.783, 8.984], [5.654, 4.928, 6.604], [6.681, 10.021, 8.713], [5.879, 0.882, 8.987], [7.292, 2.759, 15.982], [4.7, 9.425, 10.936], [1.711, 4.863, 9.15], [6.353, 4.644, 8.05], [8.553, 8.902, 7.295], [0.745, 4.038, 10.194], [1.719, 0.686, 8.395], [7.938, 0.707, 11.867], [6.894, 6.042, 11.214], [9.359, 0.458, 11.081], [4.704, 0.232, 9.932], [10.427, 10.052, 11.828], [2.967, 1.622, 5.825], [2.766, 3.223, 5.514], [8.082, 9.222, 8.793], [2.188, 3.916, 7.883], [7.8, 7.779, 9.455], [0.922, 2.546, 10.838], [8.873, 7.211, 5.266], [7.969, 4.474, 8.26], [9.904, 9.843, 5.254], [2.728, 4.519, 6.468], [7.204, 4.213, 15.196], [0.227, 0.651, 5.795], [0.451, 7.987, 6.636], [4.494, 1.259, 5.332], [5.571, 1.642, 12.459], [9.086, 10.146, 9.673], [8.391, 4.442, 9.798], [2.461, 8.267, 9.311], [7.43, 3.387, 12.05], [7.188, 9.845, 17.046], [8.563, 2.838, 5.872], [1.591, 1.645, 9.676], [8.208, 5.837, 5.843], [6.607, 1.966, 9.981], [2.876, 1.287, 7.42], [3.806, 1.316, 14.367], [8.455, 3.114, 7.486], [5.592, 3.574, 5.738], [9.094, 5.11, 12.357], [9.53, 8.482, 6.082], [0.432, 0.506, 7.411], [6.58, 5.996, 5.796], [1.726, 0.815, 5.133], [1.207, 7.834, 10.313], [4.114, 5.325, 6.729], [0.811, 6.047, 8.422], [7.326, 1.817, 5.457], [7.297, 7.604, 10.983], [4.198, 9.947, 12.392], [4.882, 0.521, 13.426], [3.394, 5.262, 16.184], [1.43, 6.865, 7.17], [6.866, 1.892, 11.578], [1.761, 5.754, 6.019], [7.927, 4.794, 11.283], [9.885, 1.983, 10.959], [8.563, 4.352, 5.187], [6.128, 8.676, 11.25], [5.712, 1.647, 7.571], [3.763, 8.278, 10.288], [5.797, 2.002, 6.0], [8.695, 7.909, 11.804], [2.737, 7.598, 7.8], [9.898, 2.016, 5.491], [8.201, 3.044, 21.053], [9.674, 10.043, 22.438], [5.918, 2.293, 16.642], [9.676, 3.043, 22.438], [1.837, 8.293, 21.335], [3.656, 3.912, 17.038], [0.47, 4.791, 22.806], [2.95, 6.543, 21.05], [5.866, 10.406, 14.54], [5.671, 6.545, 20.856], [8.529, 1.294, 22.866], [3.278, 4.793, 22.864], [8.199, 6.546, 21.054], [1.648, 2.554, 12.273], [5.549, 2.802, 18.659], [2.931, 10.199, 18.661], [0.47, 8.294, 22.808], [10.368, 5.975, 17.522], [5.67, 10.043, 20.857], [8.706, 10.017, 18.414], [9.133, 8.926, 14.556], [1.186, 7.582, 17.824], [0.424, 3.042, 20.85], [5.718, 1.293, 22.813], [2.952, 3.043, 21.05], [8.53, 8.295, 22.867], [4.424, 3.042, 22.44], [7.101, 1.653, 19.216], [7.088, 1.294, 21.342], [3.277, 1.294, 22.863], [0.498, 7.211, 12.738], [10.414, 2.797, 14.558], [7.089, 4.794, 21.34], [7.412, 6.513, 16.869], [4.054, 6.142, 19.111], [8.519, 6.574, 18.414], [0.421, 10.042, 20.851], [5.372, 4.741, 18.915], [0.422, 6.544, 20.851], [8.531, 4.796, 22.866], [0.368, 9.522, 15.495], [7.086, 8.295, 21.343], [1.839, 4.792, 21.335], [0.758, 7.521, 15.728], [9.081, 7.101, 13.753], [1.84, 1.978, 14.272], [1.811, 2.009, 16.316], [4.421, 10.043, 22.441], [2.409, 8.262, 19.284], [2.364, 4.763, 19.284], [0.267, 3.334, 17.984], [9.148, 2.966, 19.063], [1.838, 1.294, 21.334], [9.675, 6.544, 22.438], [7.888, 1.901, 14.734], [5.719, 4.792, 22.81], [3.965, 1.723, 18.579], [4.422, 6.542, 22.44], [5.674, 3.042, 20.856], [8.852, 3.741, 13.925], [1.753, 1.207, 19.226], [2.033, 4.998, 15.287], [3.277, 8.293, 22.862], [5.051, 7.496, 18.235], [0.47, 1.294, 22.806], [9.578, 1.074, 19.13], [2.846, 6.405, 17.279], [7.365, 8.391, 19.138], [2.222, 2.977, 18.182], [2.949, 10.044, 21.051], [8.198, 10.044, 21.054], [5.718, 8.293, 22.815], [4.842, 0.735, 16.098], [9.664, 5.398, 14.811], [5.98, 8.893, 17.947], [9.84, 8.343, 18.354], [8.119, 4.786, 19.24], [8.456, 2.86, 17.086], [4.581, 9.97, 17.558], [7.765, 10.311, 15.175], [1.679, 9.503, 17.175], [1.237, 0.154, 14.214], [1.738, 6.273, 11.542], [4.761, 5.746, 15.492], [0.014, 8.371, 11.513], [0.523, 5.736, 15.838], [10.281, 2.084, 16.495], [9.624, 0.172, 16.546], [6.505, 5.904, 15.473], [7.225, 6.683, 14.084]]}, "structure_after_r2SCAN": {"cell_angstrom": [10.5, 10.5, 28.0], "elements": "O O O Si O Si Si Si Si O O O Si O O Si O O Si O Si O O Si O Si O Si O Si O O O O O Si O O Si O Si O O O O O O Si O O O O O O O Si O Si Si Si Si O Si O O O O O Si O O O O Hf O Hf Hf O O O O O O O O O Hf Hf O O O Hf O Hf O O O O Hf O Hf O O O Hf O Hf Hf O O O O Hf Hf Hf O Hf Hf O Hf O O O Hf Hf Hf O O O Hf O Hf O O O O O O O O Hf O O O Mg O Al O O O O Mg O O Mg O Al Al Mg O Al O", "tags": "101001111001011111000011000010001111110101010010000100011110101101010100221221221222211121211122222122112111212212211112111122121221112121111222111111111111111111", "positions_angstrom": [[2.763, 5.489, 10.141], [8.64, 5.703, 7.414], [2.137, 9.78, 8.962], [5.654, 4.928, 6.604], [6.681, 10.021, 8.713], [5.869, 0.872, 8.98], [7.294, 2.68, 15.901], [4.715, 9.388, 10.907], [1.69, 4.847, 9.155], [6.353, 4.644, 8.05], [8.553, 8.902, 7.295], [0.704, 3.996, 10.145], [1.719, 0.686, 8.395], [7.92, 0.677, 11.841], [6.886, 6.01, 11.188], [9.352, 0.435, 11.077], [4.7, 0.205, 9.918], [10.398, 10.005, 11.819], [2.967, 1.622, 5.825], [2.766, 3.223, 5.514], [8.082, 9.222, 8.793], [2.188, 3.916, 7.883], [7.803, 7.774, 9.443], [0.915, 2.535, 10.831], [8.873, 7.211, 5.266], [7.969, 4.474, 8.26], [9.904, 9.843, 5.254], [2.728, 4.519, 6.468], [7.203, 4.136, 15.128], [0.227, 0.651, 5.795], [0.451, 7.987, 6.636], [4.494, 1.259, 5.332], [5.547, 1.589, 12.428], [9.091, 10.155, 9.652], [8.392, 4.415, 9.791], [2.47, 8.27, 9.3], [7.396, 3.36, 12.028], [7.167, 9.757, 16.951], [8.563, 2.838, 5.872], [1.574, 1.616, 9.683], [8.208, 5.837, 5.843], [6.589, 1.958, 9.968], [2.876, 1.287, 7.42], [3.808, 1.227, 14.335], [8.455, 3.114, 7.486], [5.592, 3.574, 5.738], [9.1, 5.053, 12.33], [9.53, 8.482, 6.082], [0.432, 0.506, 7.411], [6.58, 5.996, 5.796], [1.726, 0.815, 5.133], [1.241, 7.836, 10.318], [4.114, 5.325, 6.729], [0.811, 6.047, 8.422], [7.326, 1.817, 5.457], [7.308, 7.569, 10.969], [4.176, 9.884, 12.356], [4.878, 0.448, 13.381], [3.384, 5.185, 16.084], [1.43, 6.865, 7.17], [6.846, 1.864, 11.562], [1.761, 5.754, 6.019], [7.917, 4.761, 11.273], [9.885, 1.963, 11.003], [8.563, 4.352, 5.187], [6.143, 8.65, 11.242], [5.712, 1.647, 7.571], [3.791, 8.239, 10.25], [5.797, 2.002, 6.0], [8.71, 7.84, 11.783], [2.737, 7.598, 7.8], [9.898, 2.016, 5.491], [8.188, 2.95, 20.955], [9.662, 9.949, 22.339], [5.924, 2.202, 16.557], [9.664, 2.949, 22.34], [1.824, 8.199, 21.236], [3.648, 3.829, 16.927], [0.458, 4.697, 22.707], [2.938, 6.449, 20.952], [5.874, 10.311, 14.465], [5.658, 6.451, 20.758], [8.516, 1.2, 22.768], [3.265, 4.699, 22.766], [8.186, 6.452, 20.956], [1.675, 2.545, 12.244], [5.558, 2.695, 18.575], [2.924, 10.108, 18.573], [0.457, 8.2, 22.71], [10.349, 5.893, 17.464], [5.657, 9.949, 20.758], [8.671, 9.962, 18.342], [9.126, 8.85, 14.504], [1.159, 7.508, 17.755], [0.411, 2.948, 20.752], [5.706, 1.198, 22.715], [2.94, 2.949, 20.951], [8.517, 8.201, 22.768], [4.411, 2.948, 22.342], [7.083, 1.507, 19.124], [7.075, 1.2, 21.243], [3.264, 1.2, 22.765], [0.513, 7.171, 12.723], [10.421, 2.693, 14.49], [7.076, 4.7, 21.242], [7.409, 6.441, 16.774], [4.05, 6.049, 19.018], [8.502, 6.5, 18.326], [0.408, 9.948, 20.753], [5.357, 4.638, 18.817], [0.409, 6.45, 20.753], [8.518, 4.702, 22.767], [0.355, 9.447, 15.438], [7.073, 8.2, 21.245], [1.827, 4.697, 21.236], [0.721, 7.431, 15.657], [9.099, 7.014, 13.732], [1.844, 1.88, 14.22], [1.809, 1.915, 16.245], [4.408, 9.948, 22.343], [2.406, 8.165, 19.193], [2.36, 4.674, 19.188], [0.284, 3.268, 17.89], [9.178, 2.906, 18.982], [1.826, 1.199, 21.236], [9.662, 6.45, 22.339], [7.888, 1.819, 14.659], [5.706, 4.698, 22.712], [3.973, 1.621, 18.467], [4.409, 6.448, 22.342], [5.661, 2.948, 20.758], [8.876, 3.657, 13.875], [1.758, 1.122, 19.13], [2.025, 4.928, 15.184], [3.264, 8.199, 22.764], [5.048, 7.381, 18.118], [0.457, 1.2, 22.707], [9.577, 1.014, 19.033], [2.819, 6.312, 17.186], [7.338, 8.303, 19.044], [2.237, 2.894, 18.094], [2.936, 9.949, 20.952], [8.186, 9.95, 20.955], [5.705, 8.199, 22.717], [4.869, 0.627, 16.041], [9.661, 5.299, 14.78], [5.974, 8.778, 17.837], [9.814, 8.275, 18.272], [8.108, 4.704, 19.142], [8.455, 2.774, 17.01], [4.572, 9.852, 17.476], [7.77, 10.231, 15.098], [1.667, 9.417, 17.096], [1.239, 0.06, 14.145], [1.86, 6.324, 11.587], [4.752, 5.672, 15.387], [0.014, 8.327, 11.506], [0.525, 5.64, 15.793], [10.283, 1.992, 16.436], [9.611, 0.096, 16.479], [6.501, 5.822, 15.379], [7.231, 6.605, 14.002]]}, "run_times": ["melt and quench of 2 cells with the learned potential PET-MAD, 64 runs (162 atoms): 2,383 to 5,736 s each on 4 vCPUs (AMD EPYC, Intel Xeon).", "r²SCAN relaxation, 128 runs (162 atoms): 90 to 1,083 s each on 16 vCPUs (AMD EPYC, Intel Xeon).", "HSE06 single point, 4 runs (162 atoms): 473 to 665 s each on 16 vCPUs (AMD EPYC, Intel Xeon)."]}